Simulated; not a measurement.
{"formula": "C6H9N3O5", "space_group": "P-1", "property": "spin–orbit splittings at the band edges", "method": {"name": "r²SCAN with spin–orbit coupling", "program": "dft", "known_error": "In our tests on 11 semiconductors with no atom heavier than tellurium, r²SCAN's split-off energies were typically 5% under the measured ones (in Carrier and Wei, arXiv:cond-mat/0403409), while its gaps are usually too narrow, and its spin splittings have had only one test against measurement (Sakano et al., arXiv:1205.3005)."}, "notes": ["The bands, and so the gap, were made self-consistent with spin–orbit coupling, with no atom moved.", "The crystal has an inversion, which with time reversal keeps every level twofold, so no band's spins are split.", "Coordinates of k are in the reciprocal axes of the conventional cell.", "The remaining notes are on the crystal's structure and ground state.", "In a crystal of molecules, the gap in r²SCAN+rVV10 was typically 35 to 45% narrower than by G₀W₀ in our tests."], "values": {"r²SCAN_gap_without_the_coupling_eV": 3.09, "r²SCAN_gap_with_the_coupling_eV": 3.09, "valence_top_at": "zone-boundary point k = (0, 0.5, 0)", "conduction_bottom_at": "zone-boundary point k = (0, 0.5, 0)", "valence_spin_splitting_meV": 0, "valence_spin_splitting_coefficient_α_eV_Å": 0, "conduction_spin_splitting_meV": 0, "conduction_spin_splitting_coefficient_α_eV_Å": 0}, "structure": {"cell": {"a": 6.065, "b": 6.289, "c": 11.03, "alpha": 74.81, "beta": 84.09, "gamma": 86.87}, "sites": [["C", "2i", 0.1689, 0.278, 0.3532], ["C", "2i", 0.1829, 0.5061, 0.3332], ["C", "2i", 0.1889, 0.1994, 0.2478], ["C", "2i", 0.229, 0.5618, 0.1194], ["C", "2i", 0.2851, 0.2877, 0.8299], ["C", "2i", 0.321, 0.1847, 0.7163], ["H", "2i", 0.1459, 0.1688, 0.4467], ["H", "2i", 0.1723, 0.5777, 0.4134], ["H", "2i", 0.1837, 0.0267, 0.2485], ["H", "2i", 0.2384, 0.2769, 0.0529], ["H", "2i", 0.2633, 0.8576, 0.9884], ["H", "2i", 0.2664, 0.6249, 0.9275], ["H", "2i", 0.31, 0.6436, 0.6239], ["H", "2i", 0.3398, 0.9098, 0.6675], ["H", "2i", 0.4609, 0.7729, 0.5092], ["O", "2i", 0.2673, 0.1588, 0.9382], ["O", "2i", 0.2779, 0.4933, 0.8017], ["O", "2i", 0.3239, 0.9702, 0.7466], ["O", "2i", 0.3295, 0.7901, 0.5655], ["O", "2i", 0.3446, 0.3021, 0.6082], ["N", "2i", 0.2105, 0.6468, 0.2205], ["N", "2i", 0.22, 0.3402, 0.1335], ["N", "2i", 0.2574, 0.6904, 0.004]], "relaxed_in": "r²SCAN+rVV10", "starting_structure": "a measured one from the Crystallography Open Database"}, "ground_state": {"method": "r²SCAN+rVV10", "program": "dft", "energy_above_hull_meV_per_atom": 147, "magnetic_order": "none"}, "notes_on_the_results": {"notes": ["Without the coupling, neither edge is a threefold level that lies clear of the other bands, so no split-off energy is given.", "The remaining notes are on the crystal's structure and ground state.", "Its volume ends 5% smaller than in the measured structure from which it began. The calculation leaves out thermal and zero-point expansion."]}, "run_times": {"this_property": ["r²SCAN single point, 2 runs (46 atoms): 5 s (24 k-points) and 8 s (108 k-points) on 16 vCPUs (AMD EPYC).", "r²SCAN single point with band energies, 3 runs (46 atoms, 24 k-points): from 7 s (bands at 30 k-points) to 13 s (bands at 124 k-points) on 16 vCPUs, summing to 32 s.", "r²SCAN+SOC single point with band energies (46 atoms, 24 k-points, with a search for the band edges over many further k-points): 19 s on 16 vCPUs (AMD EPYC).", "Together these used 17 vCPU-minutes."]}}